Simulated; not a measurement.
{"formula": "Y5Ni", "space_group": "C2/m", "property": "a calculation that gave no result", "of": {"calculation": "the spins' linear response", "settings": {"transition": "Néel", "functional": "r2SCAN"}}, "method": {"name": "the spins' linear response, for the crystal as relaxed in r²SCAN", "program": "dft"}, "caution": "The crystal's structure or ground state is in some doubt; see the notes after the results.", "structure": {"cell": {"a": 12.181, "b": 3.58, "c": 8.573, "beta": 112.38}, "sites": [["Y", "2a", 0, 0, 0], ["Y", "4i", 0.3304, 0, 0.2105], ["Y", "4i", 0.3735, 0, 0.6206], ["Ni", "2c", 0, 0, 0.5]], "relaxed_in": "r²SCAN", "starting_structure": "a calculated one from the Alexandria database"}, "ground_state": {"method": "r²SCAN", "program": "dft", "energy_above_hull_meV_per_atom": 90, "magnetic_order": "antiferromagnetic", "kind_of_order_is_decided_in_this_method": false}, "notes_on_the_results": {"notes": ["The calculation in r²SCAN gave no ordering temperature. The response couldn't be completed, as happens where a moment dies on the finer mesh or the state is unstable, so there are no values.", "The remaining notes are on the crystal's structure and ground state.", "The magnetic order is undecided, since the lowest states are too close to rank with confidence. DFT often gives a metal weak moments that the real one lacks, so this one's may not be real."]}, "run_times": {"this_calculation": ["r²SCAN single point (12 atoms, 48 k-points, spin-polarised, light settings): 61 s on 4 vCPUs (Intel Xeon).", "r²SCAN single point with exchange couplings, stopped by an error (12 atoms, 270 k-points, spin-polarised): 31 min on 16 vCPUs (AMD EPYC).", "Together these used 8.5 vCPU-hours."]}}